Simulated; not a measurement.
{"formula": "RuCu2Zn5", "space_group": "I4/mmm", "property": "plasma frequency and Fermi velocity", "method": {"name": "r²SCAN", "program": "The DFT code and BoltzTraP2 26.3.1", "known_error": "In our tests on 28 metals, its plasma frequencies missed the measured ones by 13% in the median and were mostly too high, most of all in the magnets Fe and FeSn, at 1.7 and 2.6 times the measured."}, "notes": ["BoltzTraP2 interpolated the bands from 180 irreducible k-points. The sums over the Fermi surface are at 300 K, without spin–orbit coupling. The plasma frequency is Drude's, unscreened. All electrons are taken to have one mean free path λ, which isn't calculated. Correlations that make electrons heavier are left out."], "values": {"plasma_frequency_eV": 5.09, "rms_fermi_velocity_1e5_m_per_s": 6.51, "resistivity_times_mean_free_path_1e-16_ohm_m2": 13.2, "lowest_plasma_frequency_eV": 4.14, "highest_plasma_frequency_eV": 5.5, "resistivity_times_mean_free_path_along_best_axis_1e-16_ohm_m2": 11.2, "resistivity_times_mean_free_path_along_worst_axis_1e-16_ohm_m2": 20.4}, "structure": {"cell": {"a": 3.781, "c": 14.466}, "sites": [["Ru", "2a", 0, 0, 0], ["Cu", "4e", 0, 0, 0.2452], ["Zn", "2b", 0, 0, 0.5], ["Zn", "8g", 0, 0.5, 0.1298]], "relaxed_in": "r²SCAN", "starting_structure": "a calculated one from the Alexandria database"}, "ground_state": {"method": "r²SCAN", "program": "dft", "energy_above_hull_meV_per_atom": 6, "magnetic_order": "none"}, "notes_on_the_results": {"notes": ["The plasma frequency is 5.50 eV in the ab plane and 4.14 along c, with a root mean square of 5.09. On their own k-mesh, these sums have 0.30 states per eV and atom at the Fermi level.", "The resistivity times λ is 11.2 × 10⁻¹⁶ Ω m² in the ab plane and 20.4 along c, with a harmonic mean of 13.2."]}, "run_times": {"this_property": ["r²SCAN single point with band energies, 2 runs (8 atoms, 512 k-points): 15 s (bands at 87 k-points) and 22 s (bands at 180 k-points) on 4 vCPUs (AMD EPYC).", "r²SCAN single point with band energies (8 atoms, 512 k-points, bands at 320 k-points): 13 s on 16 vCPUs (AMD EPYC).", "BoltzTraP2, band interpolation and Boltzmann transport, 2 runs (8 atoms, 5 bands): 11 s (87 irreducible k-points) and 11 s (180 irreducible k-points) on 4 vCPUs (AMD EPYC).", "Together these used 7.4 vCPU-minutes."]}}